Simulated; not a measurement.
{"formula": "Eu4(C10H2O8)3·2H2O", "space_group": "P-1", "property": "a calculation that gave no result", "of": {"calculation": "magnetocrystalline anisotropy", "settings": {"functional": "r2SCAN", "self-consistent": true}}, "method": {"name": "magnetocrystalline anisotropy, for the crystal as relaxed in r²SCAN+rVV10", "program": "dft"}, "notes": ["The remaining notes are on the crystal's structure and ground state.", "r²SCAN puts Eu's filled 4f levels too high, which narrows the gap of a compound of divalent Eu or closes it, and its volume can be 5% too small. It also binds trivalent Eu too weakly, by about 0.6 eV for each Eu atom beyond its usual error, in our test against measurement.", "Beside the open 4f shell of trivalent Ce, Eu or Yb, the gap in r²SCAN+rVV10 usually opens at the 4f levels, and was 4 to 8 times too narrow in our tests on five oxides.", "r²SCAN+rVV10 can choose the wrong magnetic order, or give one to a crystal that really has none."], "caution": "The crystal's structure or ground state is in some doubt; see the notes after the results.", "structure": {"cell": {"a": 7.444, "b": 10.309, "c": 11.467, "alpha": 111.25, "beta": 92.76, "gamma": 111}, "sites": [["Eu", "2i", 0.1986, 0.4144, 0.4403], ["Eu", "2i", 0.2442, 0.1008, 0.1352], ["H", "2i", 0.0891, 0.9335, 0.7458], ["H", "2i", 0.1647, 0.8358, 0.7943], ["H", "2i", 0.1632, 0.3337, 0.7542], ["H", "2i", 0.1713, 0.9927, 0.4473], ["H", "2i", 0.3412, 0.7008, 0.2038], ["C", "2i", 0.0704, 0.1932, 0.9108], ["C", "2i", 0.1434, 0.7597, 0.4973], ["C", "2i", 0.1743, 0.3599, 0.9488], ["C", "2i", 0.2095, 0.4139, 0.8535], ["C", "2i", 0.1998, 0.4267, 0.1903], ["C", "2i", 0.2248, 0.4652, 0.0767], ["C", "2i", 0.2995, 0.5688, 0.8818], ["C", "2i", 0.3077, 0.6198, 0.1052], ["C", "2i", 0.3159, 0.9956, 0.4697], ["C", "2i", 0.3277, 0.6179, 0.7734], ["C", "2i", 0.3307, 0.8757, 0.4927], ["C", "2i", 0.3511, 0.6732, 0.01], ["C", "2i", 0.4358, 0.24, 0.4574], ["C", "2i", 0.4526, 0.8436, 0.0592], ["C", "2i", 0.4816, 0.1196, 0.4774], ["O", "2i", -0.015, 0.8968, 0.2039], ["O", "2i", 0.0097, 0.2168, 0.5106], ["O", "2i", 0.0301, 0.1441, -0.0005], ["O", "2i", 0.0479, 0.8358, 0.7523], ["O", "2i", 0.093, 0.4703, 0.2614], ["O", "2i", 0.1413, 0.6467, 0.5197], ["O", "2i", 0.2751, 0.5167, 0.6625], ["O", "2i", 0.2998, 0.1974, 0.364], ["O", "2i", 0.3038, 0.3633, 0.2196], ["O", "2i", 0.3739, 0.096, 0.9543], ["O", "2i", 0.363, 0.9167, 0.1242], ["O", "2i", 0.4035, 0.7598, 0.8], ["O", "2i", 0.4904, 0.6238, 0.4626]], "relaxed_in": "r²SCAN+rVV10", "starting_structure": "a measured one from the Crystallography Open Database"}, "ground_state": {"method": "r²SCAN+rVV10", "program": "dft", "energy_above_hull_meV_per_atom": 142, "magnetic_order": "ferromagnetic", "kind_of_order_is_decided_in_this_method": false}, "notes_on_the_results": {"notes": ["The anisotropy is not settled, since the spins' response to spin–orbit coupling comes out unstable. An unstable response may be the method's fault, or the calculated collinear order may be no minimum.", "The remaining notes are on the crystal's structure and ground state.", "Its Eu has a moment of about 6 μB, which marks it as trivalent, or nearly so. The real trivalent ion has no moment in its ground state, since its orbital moment, which is left out here, cancels its spin. r²SCAN+rVV10 also puts its one empty majority-spin 4f level at or just above the Fermi level, which closes any real gap or makes it far too narrow.", "The magnetic order is undecided, since the lowest states are too close to rank with confidence.", "The gap depends on the order: in r²SCAN+rVV10 and on the same k-points, another state, with opposed spins and no net moment, has a gap that is 0.05 eV wider."]}, "run_times": {"this_calculation": ["r²SCAN single point with force-theorem magnetic anisotropy, stopped by an error, 2 runs (70 atoms, 24 k-points, spin-polarised): 7.2 to 7.9 min each on 16 vCPUs (AMD EPYC).", "r²SCAN single point with force-theorem magnetic anisotropy, stopped by an error (70 atoms, 24 k-points, spin-polarised): 36 min on 32 vCPUs (AMD EPYC).", "Together these used 23 vCPU-hours."]}}